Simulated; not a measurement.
{"material": "amorphous Ge₇₅Nb₁₈Bi₇ oxide", "family": "optical oxide films and glasses", "design": {"base": "Ge", "second": "Bi", "second_percent": 7, "third": "Nb", "third_percent": 18, "fourth": null, "fourth_percent": 0}, "nominal_atomic_percent": {"Bi": 2.29, "Ge": 24.55, "Nb": 5.89, "O": 67.27}, "method": "The learned potential PET-MAD-S 1.6 cooled 6 melts of about 99 atoms (starting temperature 3300 to 3600 K) at 72 to 79 K/ps, with its pressure corrected to DFT's, to 45% of their starting temperature, and then to 300 K in a few ps. r²SCAN+rVV10 then relaxed each glass's atoms and volume at 0 K. Springs kept the hot anions from pairing. So fast a quench leaves more disorder than a real glass has, and the composition may really crystallise or unmix. VASP then calculated the cells in r²SCAN+rVV10 at one k-point, without spin. A cell counts as relaxed if no force is over 0.15 eV/Å. A learned potential proposes how the ions follow a strain or a field, and directions in which it slides are pinned. That can leave one cell's modulus a fifth too high. The moduli are Voigt's averages, an upper bound. Neighbours are counted within 1.32 times the cation's usual distance to its three nearest anions, and their means are over the cations. The mean bond length averages each kind of bond's median. The formation energy is from the elements' crystals and molecules, whose runs had their own cutoff and k-meshes, with no correction. The electrons' responses are plain r²SCAN's. The spectrum is of independent electrons on a finer mesh, with the empty bands raised by HSE06's shift. Tauc's line is fitted where α is 30,000 to 200,000 per cm, and no gap is given where it ends well below the cells' lowest transitions. The index is at 633 nm, from ε∞ in a finite field, with that spectrum's dispersion.", "check_against_measurements": {"summary": "Against measurements on dense films and bulk glasses of oxides and oxynitrides, this method's mean error, and its root-mean-square error in a change, were: density 1% low and 5% (45 cases); Young's modulus 18% low and 21% (29 cases); index 1% high and 3% (34 cases); dielectric constant κ 3% low and 37% (76 cases); Tauc gap 13% low and 23% (31 cases, and 1 with no value). Over amorphous materials of all sorts, they were 1% high and 2% for 50 bond lengths, and 1% high and 13% for 53 coordination numbers. No formation energy or thermal conductivity was compared.", "properties": {"density": {"bar": "met", "least_change_taken_as_resolved": "12%"}, "Young's modulus": {"bar": "missed, with an error in a change of 21% (23% among films), against a bar of 11% and 64% for predicting no change", "least_change_taken_as_resolved": "26%"}, "refractive index": {"bar": "missed, with an error in a change of 4.1% among films, against a bar of 3.5% and 19% for predicting no change", "least_change_taken_as_resolved": "7%"}, "dielectric constant κ": {"bar": "missed, with an error in a change of 37% (45% among films), against a bar of 15% and 90% for predicting no change", "least_change_taken_as_resolved": "57%"}, "Tauc gap": {"bar": "missed, with an error in a change of 23%, against a bar of 9% and 39% for predicting no change", "least_change_taken_as_resolved": "26%"}, "mean bond length": {"bar": "missed, with an error in a change of 2.7% among films, against a bar of 2% and 22% for predicting no change", "least_change_taken_as_resolved": "4%"}, "mean coordination number": {"bar": "missed, with an error in a change of 13% (15% among films), against a bar of 10% and 69% for predicting no change", "least_change_taken_as_resolved": "17%"}}}, "density_g_per_cm3": {"mean": 3.989, "standard_error": 0.182, "cells": 6}, "youngs_modulus_gpa": {"mean": 42.581, "standard_error": 4.492, "cells": 6}, "refractive_index": {"mean": 1.791, "standard_error": 0.026, "cells": 4}, "static_dielectric_constant": {"mean": 8.983, "standard_error": 0.482, "cells": 4}, "tauc_gap_ev": {"mean": 4.584, "standard_error": 0.078, "cells": 4}, "mean_coordination": {"mean": 4.371, "standard_error": 0.048, "cells": 6}, "mean_bond_length_angstrom": {"mean": 1.824, "standard_error": 0.008, "cells": 6}, "formation_energy_ev_per_atom": {"mean": -1.918, "standard_error": 0.006, "cells": 6}, "reuss_lower_bound_on_youngs_modulus_gpa": 32.721, "neighbours": {"Bi": {"O": {"number": 4.308, "median_distance_angstrom": 2.186}}, "Ge": {"O": {"number": 4.137, "median_distance_angstrom": 1.755}}, "Nb": {"O": {"number": 5.371, "median_distance_angstrom": 1.936}}, "O": {"Bi": {"number": 0.14, "median_distance_angstrom": 2.186}, "Ge": {"number": 1.514, "median_distance_angstrom": 1.755}, "Nb": {"number": 0.471, "median_distance_angstrom": 1.936}}}, "spectrum": {"note": "Near and below the gap it includes the defect states that so fast a quench leaves.", "photon_energy_ev": [3.6, 4.1, 4.6, 5.1, 5.6, 6.1, 6.6, 7.1, 7.6], "epsilon_2": [0.0, 0.009, 0.027, 0.346, 1.053, 1.977, 2.8, 2.802, 2.796]}, "notes_on_the_results": {"remarks": ["HSE06's highest filled and lowest empty levels at Γ, which may be a defect's, lie 4.19, 3.76, 4.73, 4.64 eV apart in the cells. It puts the six levels on each side of the gap 1.15 eV further apart, on average, than r²SCAN does.", "Tauc's line is fitted to the cells' mean r²SCAN spectrum of independent electrons, raised by that much, where α is 30,000 to 200,000 cm⁻¹. α first reaches 10,000 cm⁻¹ at 4.85 eV and 100,000 cm⁻¹ at 5.50 eV.", "The cells' own indices are 1.793, 1.740, 1.770, 1.861, and those cells' mean density is 4.210 g/cm³."]}, "run_times": ["melt and quench on the learned potential PET-MAD-S 1.6 (with VASP's single points, to correct its pressure), 6 runs (97 to 101 atoms): 6,207 to 7,832 s each on 4 vCPUs (AMD EPYC).", "r²SCAN+rVV10 relaxation in VASP, 6 runs (97 to 101 atoms): 1,053 to 3,603 s each on 16 vCPUs (AMD EPYC, Intel Xeon).", "r²SCAN response to a field in VASP, 4 runs (97 to 101 atoms): 2,639 to 4,240 s each on 16 vCPUs (AMD EPYC, Intel Xeon).", "r²SCAN+rVV10 force constants in VASP, 4 runs (97 to 101 atoms): 1,643 to 2,216 s each on 16 vCPUs (AMD EPYC, Intel Xeon).", "r²SCAN+rVV10 elastic constants in VASP, 6 runs (97 to 101 atoms): 2,026 to 3,135 s each on 16 vCPUs (AMD EPYC, Intel Xeon).", "HSE06 levels in VASP, 4 runs (97 to 101 atoms): 282 to 354 s each on 16 vCPUs (AMD EPYC, Intel Xeon).", "r²SCAN optical spectrum in VASP, 4 runs (97 to 101 atoms): 809 to 1,675 s each on 16 vCPUs (AMD EPYC, Intel Xeon).", "r²SCAN response to a field in VASP (again, by damped steps, as the Born charges had missed their sum rule) (98 atoms): 5,248 s on 16 vCPUs (AMD EPYC)."]}